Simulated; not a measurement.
{"formula": "Tl4SnSe3", "space_group": "I4/mcm", "property": "Bader charges", "method": {"name": "r²SCAN+rVV10, with Bader's analysis of the density", "program": "our DFT code", "known_error": "In our tests on over 100 crystals, our DFT code's and VASP's mean charges of an element differed by 0.01 e in the median, and by about 0.3 e at most, in perchlorates, where our DFT code's match a calculation with all the electrons."}, "notes": ["A Bader charge is not an oxidation state: in a salt it's usually smaller, and in an alloy it also counts how the atoms share the space.", "Our own script averages the atoms' charges, and gives any maximum of the density on a bond between two like atoms of a non-metal or metalloid to those atoms.", "Electrons between the atoms, as in an electride, count as an atom's unless the density has a maximum there.", "The values leave out spin–orbit coupling.", "The remaining notes are on the crystal's structure and ground state.", "A real form can lie above another if it is made at high pressure or temperature. DFT can also misrank two forms, as r²SCAN puts rutile above anatase, and hcp Co above bcc.", "The ground state's two gaps alone don't show whether spin–orbit coupling has inverted the bands."], "caution": "The crystal's structure or ground state is in some doubt; see the notes after the results.", "values": {"mean_charges_e": {"Tl": 0.46, "Sn": 0.84, "Se": -0.89}, "mean_basin_volumes_Å3": {"Tl": 26.7, "Sn": 24.5, "Se": 30.3}}, "structure": {"cell": {"a": 8.425, "c": 12.521}, "sites": [["Tl", "16l", 0.1481, 0.6481, 0.1573], ["Sn", "4c", 0, 0, 0], ["Se", "4a", 0, 0, 0.25], ["Se", "8h", 0.3339, 0.8339, 0]], "relaxed_in": "r²SCAN+rVV10", "starting_structure": "a calculated one from the Materials Project"}, "ground_state": {"method": "r²SCAN+rVV10", "program": "our DFT code", "energy_above_hull_meV_per_atom": 35, "magnetic_order": "none"}, "notes_on_the_results": {"notes": ["The remaining notes are on the crystal's structure and ground state.", "The crystal lies 35 meV per atom above another structure of this formula, one from the Materials Project in space group P2_1.", "The ground state's bands, in r²SCAN+rVV10, touch or overlap only slightly, and that functional can close a real gap."]}, "run_times": {"this_property": ["Our DFT code, r²SCAN+rVV10 single point with Bader charges (16 atoms, 200 k-points): 19 s on 16 vCPUs (AMD EPYC)."]}}